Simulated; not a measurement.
{"formula": "NiV2O6·4H2O", "space_group": "C2/c", "property": "dielectric response", "method": {"name": "r²SCAN+U (U = 2.4 eV on Ni and 1 eV on V) finite displacements for the vibrations and the Born charges, by forces and Berry phases, and HSE06 perturbation theory for the electronic permittivity, at 0 K, in its magnetic order", "program": "dft", "known_error": "In our tests of this method on magnetic insulators in which HSE06 gave a value, most of them with a U, the electronic permittivity was typically 5% from the measured one (12 crystals, whose mean errors reached 10%), and the static one typically 7% (15, many measured at room temperature, whose mean errors reached 21%), but no tested crystal was molecular or hydrogen-bonded."}, "notes": ["Perturbation theory here doesn't take r²SCAN with spin, so the electronic permittivity is HSE06's, on the same structure.", "Harmonic stretches of bonds to H lie several per cent above the real ones.", "Any group that turns in the real crystal, and would add to the static permittivity, is held here in one orientation.", "The indices and the reflectance, at normal incidence, hold well below the gap and above the vibrations, and the polarisability is by Clausius and Mossotti's relation. A single permittivity is a mean over directions, and the single index and the reflectance follow from the mean electronic permittivity. The principal indices are listed lowest first, and the birefringence is their spread.", "Tensors have x along a and y in the plane of a and b, and a Born tensor is that of the atom at its site's listed position, with a row for each direction of the field. An element's sites are numbered in the structure's order.", "The listed frequencies are harmonic, at Γ and transverse, with each degenerate set given once. Stability away from Γ wasn't calculated.", "The remaining notes are on the crystal's structure and ground state.", "In our tests on oxides of divalent Mn or Ni, the gap in r²SCAN with a U was mostly too narrow, by up to 1.8 eV.", "r²SCAN+U can choose the wrong magnetic order, or give one to a crystal that really has none."], "caution": "The crystal's structure or ground state is in some doubt; see the notes after the results.", "structure": {"cell": {"a": 13.422, "b": 9.599, "c": 6.849, "beta": 112.04}, "sites": [["Ni", "4c", 0.25, 0.25, 0], ["V", "8f", 0.1046, 0.0315, 0.1941], ["O", "8f", 0.059, 0.0477, 0.4257], ["O", "8f", 0.1153, 0.3337, 0.7884], ["O", "8f", 0.1269, 0.3954, 0.4157], ["O", "8f", 0.1563, 0.1833, 0.1704], ["O", "8f", 0.2083, 0.0714, 0.8234], ["H", "8f", 0.1018, 0.4296, 0.8197], ["H", "8f", 0.1131, 0.3376, 0.6433], ["H", "8f", 0.1345, 0.326, 0.3177], ["H", "8f", 0.199, 0.43, 0.4939]], "relaxed_in": "r²SCAN+U (U = 2.4 eV on Ni and 1 eV on V)", "starting_structure": "a calculated one from the Materials Project"}, "values": {"static_permittivity": 7.04, "electronic_permittivity": 3.15, "ionic_permittivity": 3.9, "refractive_index": 1.77, "principal_refractive_indices": [1.735, 1.74, 1.845], "birefringence": 0.11, "reflectance_below_the_gap": 0.078, "electronic_polarisability_Å3_per_formula_unit": 20.4, "static_permittivity_tensor": [[5.64, 0, -0.53], [0, 5.87, 0], [-0.53, 0, 9.62]], "electronic_permittivity_tensor": [[3.02, 0, -0.05], [0, 3.03, 0], [-0.05, 0, 3.4]], "born_charges_e": [{"site": "Ni", "mean": 2.27, "tensor": [[2.11, 0.78, 0.08], [0.8, 2.49, -0.23], [0.03, 0.33, 2.2]]}, {"site": "V", "mean": 4.09, "tensor": [[3.66, -0.13, -0.41], [-0.02, 3.11, -0.5], [-0.34, 0.24, 5.5]]}, {"site": "O1", "mean": -2.21, "tensor": [[-2.16, -0.15, 0.69], [-0.2, -0.46, 0.4], [0.79, 0.83, -4.02]]}, {"site": "O2", "mean": -1.08, "tensor": [[-0.95, 0.01, -0.01], [0.05, -1.11, 0.03], [-0.01, -0.14, -1.19]]}, {"site": "O3", "mean": -1.1, "tensor": [[-0.72, -0.28, 0.01], [-0.07, -1.38, -0.11], [0.04, -0.07, -1.21]]}, {"site": "O4", "mean": -1.57, "tensor": [[-1.28, -1.12, 0.32], [-0.99, -2.53, 0.11], [0.38, 0.05, -0.9]]}, {"site": "O5", "mean": -1.57, "tensor": [[-1.32, -0.84, -0.59], [-0.87, -1.64, -0.74], [-0.69, -0.79, -1.76]]}, {"site": "H1", "mean": 0.62, "tensor": [[0.46, -0.04, 0.02], [-0.04, 1.03, 0.31], [0.05, 0.26, 0.37]]}, {"site": "H2", "mean": 0.6, "tensor": [[0.49, 0.11, -0.28], [0.15, 0.32, -0.07], [-0.31, -0.01, 0.98]]}, {"site": "H3", "mean": 0.6, "tensor": [[0.29, 0.1, 0.02], [-0.18, 0.99, 0.48], [-0.11, 0.35, 0.53]]}, {"site": "H4", "mean": 0.5, "tensor": [[0.47, 0.26, 0.2], [0.18, 0.42, 0.09], [0.19, 0.22, 0.61]]}], "infrared_active_frequencies_cm-1": [72, 79, 94, 120, 137, 140, 154, 160, 168, 171, 181, 191, 206, 228, 235, 243, 243, 250, 267, 279, 288, 291, 307, 312, 348, 355, 377, 415, 424, 440, 443, 450, 467, 475, 490, 504, 529, 582, 606, 681, 706, 743, 763, 830, 873, 891, 895, 909, 929, 984, 1005, 1594, 1606, 1692, 1694, 3349, 3365, 3436, 3441, 3517, 3539, 3629, 3631], "permittivity_that_each_adds": [0.01, 0.01, 0.0, 0.01, 0.01, 0.01, 0.03, 0.01, 0.03, 0.07, 0.09, 0.27, 0.14, 0.11, 0.01, 0.09, 0.11, 0.07, 0.06, 0.0, 0.0, 0.0, 0.73, 0.0, 0.01, 0.0, 0.08, 0.04, 0.01, 0.01, 0.0, 0.01, 0.01, 0.01, 0.02, 0.95, 0.0, 0.17, 0.07, 0.06, 0.02, 0.0, 0.05, 0.15, 0.14, 0.02, 0.02, 0.05, 0.03, 0.01, 0.0, 0.0, 0.0, 0.0, 0.0, 0.02, 0.0, 0.0, 0.03, 0.0, 0.0, 0.01, 0.0], "other_optical_frequencies_cm-1": [58, 93, 96, 113, 116, 155, 160, 174, 186, 193, 207, 221, 224, 239, 246, 252, 265, 281, 283, 303, 306, 308, 367, 374, 385, 399, 405, 444, 453, 454, 479, 509, 519, 537, 542, 684, 719, 721, 730, 777, 865, 878, 897, 901, 921, 967, 984, 986, 1607, 1614, 1688, 1713, 3355, 3360, 3440, 3441, 3526, 3529, 3627, 3628], "highest_polar_longitudinal_frequency_cm-1": 3646}, "ground_state": {"method": "r²SCAN+U", "program": "dft", "energy_above_hull_meV_per_atom": 15, "magnetic_order": "antiferromagnetic", "kind_of_order_is_decided_in_this_method": false}, "notes_on_the_results": {"notes": ["Of the 3.90 that the ions add to the mean permittivity, 0.95 comes from the vibration at 504 cm⁻¹ (kinetic energy 81% O and 19% V) and 0.73 from that at 307 cm⁻¹ (74% O and 17% V). The lowest vibration that adds 0.1 or more is at 191 cm⁻¹ (57% Ni and 37% O), and adds 0.27. The polar vibrations' mean frequency, weighted by what each adds and taken over inverse squares, is 313 cm⁻¹. That leaves out those under 168 cm⁻¹, which together add only 0.09.", "The lowest optical vibration's kinetic energy is 87% O and 11% H, and the highest one's 94% H.", "The structure's symmetry forbids piezoelectricity.", "For comparison, the crystal was relaxed again and calculated wholly in PBEsol, with a U of 6.2 eV on Ni and 2.4 eV on V. Its volume there is 0.7% smaller. Its gap on the k-mesh is then 2.65 eV. That gives a mean electronic permittivity of 3.49 and a static one of 7.43, with the lowest vibration at 79 cm⁻¹. That relaxation, and any run in PBEsol with phonons or Berry phases, count in this record's times, but not in its values.", "The remaining notes are on the crystal's structure and ground state.", "The magnetic order is undecided, since the lowest states are too close to rank with confidence.", "The gap depends on the order: in r²SCAN+U and on the same k-points, another state, with a net moment of 2.0 μB per formula unit, has a gap that is 0.10 eV narrower."]}, "run_times": {"this_property": ["r²SCAN+U finite-difference Γ-point phonons with their ground state (42 atoms, 36 k-points, spin-polarised): 99 min on 16 vCPUs (Intel Xeon).", "r²SCAN+U single point with Berry-phase polarisation, 64 runs (42 atoms, 80 k-points, spin-polarised): 52 s to 3.1 min each on 16 vCPUs, summing to 96 min.", "HSE06 single point (42 atoms, 12 k-points, spin-polarised): 70 s on 16 vCPUs (Intel Xeon).", "HSE06 DFPT permittivity and Born charges with their ground state (42 atoms, 12 k-points, further k-points of its own for the field's response, spin-polarised): 12 min on 32 vCPUs (Intel Xeon).", "PBEsol+U single point (42 atoms, 24 k-points, spin-polarised): 10 s on 16 vCPUs (AMD EPYC).", "PBEsol+U relaxation, 2 runs (42 atoms, spin-polarised): 23 s (24 k-points, 9 steps) and 39 s (120 k-points, 2 steps) on 16 vCPUs (AMD EPYC).", "PBEsol+U single point with band energies, 3 runs (42 atoms, 120 k-points, spin-polarised): from 43 s (bands at 34 k-points) to 65 s (bands at 121 k-points) on 16 vCPUs (AMD EPYC), summing to 2.6 min.", "PBEsol+U DFPT Γ-point phonons, permittivity and Born charges with their ground state (42 atoms, 36 k-points, further k-points of its own for the field's response, spin-polarised): 7.2 min on 16 vCPUs (Intel Xeon).", "Together these used 62 vCPU-hours."]}}